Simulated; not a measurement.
{"property": "XPS core-level shifts at a defect", "host": "α-quartz SiO₂", "formula": "SiO2", "space_group": "P3_221", "defect": "Au on a site of Si", "symbol": "Au_Si(-3)", "charge": -3, "series": ["Core-level shifts of the host's atoms around a guest on a site of Si in α-quartz SiO₂"], "method": "Every value is calculated by DFT, and not measured, in the plane-wave PAW program VASP 6.6.1. The cell has 144 sites, on a lattice from r²SCAN in our DFT code, with one mean-value k-point, a cutoff of 410 eV and the PAW files Au, O and Si_GW. The start is the lowest state of this charge in an earlier search of many sites, shapes and spins, in r²SCAN and HSE06. Its relaxation is in the meta-GGA r²SCAN, as a closed shell. That state's bonds, charges and core levels are used to choose at most three atoms, within 5.5 Å of the defect. On that structure, r²SCAN, the screened hybrid HSE06 and the GGA PBEsol give each one's binding energy as the difference of two total energies (ΔSCF), without and with a whole core hole. Its electron leaves the cell, the valence electrons relax, and the atoms and the other core electrons are held. The hole has no spin, and there is no spin–orbit coupling. Such an energy holds a constant of the PAW file, so only its shift is given, from a reference in the same supercell. Our own code aligns each cell with the perfect one by its far atoms' core levels, and takes out the potential of a charged defect's images, as Kumagai and Oba's point charges (Phys. Rev. B 89, 195205) in the crystal's calculated static permittivity. Bader charges are from critic2, with the smooth valence density summed in the whole density's basins, so they can differ from all-electron ones. The warm-ups start from neutral atoms' density, which in a charged cell draws a harmless warning from VASP's mixer (BRMIX).", "definitions": "A positive shift is to a higher binding energy. It's that between two peaks of one sample, with one Fermi level, in the limit of few defects. A defect that moves the Fermi level also moves all the peaks together, which isn't counted. A charged defect's own potential is counted, with no screening by free carriers or by a nearby defect of the other sign. The initial-state part is from the Kohn–Sham core level in the ground state, and the screening part is the rest, which is negative where the electrons screen the hole better than at the reference. The final state is the one that an SCF with a closed shell reached, and there are no satellites, widths or intensities. Few atoms lie beside a dilute defect, so a shift doesn't show that its peak could be seen. A small v is a vacancy.", "lab_check": "This method missed its lab check, whose mark was a mean miss of 25%. On 36 shifts of a host's atom with one or two known bonds changed, r²SCAN's mean miss was 0.63 eV, or 56% of the measured shifts' mean size (59% in HSE06 and 52% in PBEsol). Of the 34 that were measured at 0.3 eV or more, it gave 33 the right sign and 1 almost no shift, but it gave the smaller shift of Si–H in silicon the wrong sign. All are lines of O, C, Si, Ge or As, so no metal's line was checked, and none was measured at a lone defect in a bulk crystal. They are of the same bond at a surface, at an interface or in a film, where its strain, screening and charge differ. Our shift was too large in 13 of the 14 where our defect was charged (mostly O–H), and too small in 15 of the 22 where it was neutral. On 6 shifts between two forms of a guest, mostly in heavily doped or implanted samples, r²SCAN's mean miss was 2.55 eV (89%), with every sign right. Most of that miss is from two shifts in SiO₂ between forms of opposite charge, which it made about 2.5 times too large.", "known_error": "In our tests in r²SCAN, a cell about twice as large moved 35 shifts at 16 charged defects by a mean 0.02 eV (1.5% of their mean size) and at most 0.08, and 12 shifts at 6 neutral ones by a mean 0.04 eV (6%) and at most 0.15, at a deep defect in silicon. A cutoff of 600 eV with harder PAW files for the light elements moved 20 shifts by a mean 0.01 eV (0.7%). Like atoms' core levels in the perfect cells differ by up to 0.04 eV, and mostly by under 0.01, so a shift of under 0.1 eV means little. Searching 47 defects again, with three times the random moves, found a state that was over 0.1 eV lower at 5 of their 154 stable charges (3%), all in oxides.", "notes": ["Au's own line isn't given, as this defect is the reference for Au's other forms in this crystal.", "In our tests on a few gas molecules, the frozen core of this PAW file for Si made Si 2p shifts about 10% larger than all-electron ΔSCF's in PySCF with bonds to F or Cl, and about 20% with bonds to O."], "lines": [{"line": "O 1s", "atom": "O2", "which": "the O whose bonds the defect changes most, or one of several such, which is on or near a site of its own, 2.0 Å from the nearest part of the defect", "neighbours_in_r²SCAN": "1 Si at 1.60 Å and 1 Au at 2.04 Å", "Bader_charge_in_r²SCAN_e": -1.36, "against": "the line of O in the perfect crystal", "shift_eV": {"r²SCAN": -5.03, "HSE06": -5.03, "PBEsol": -4.84}, "agreement_between_methods": "The three methods agree on the sign. They span 0.19 eV, or 4% of their mean size.", "parts_in_r²SCAN_eV": {"initial_state": -3.99, "screening": -1.04}, "alignment_and_images_included_in_r²SCAN_eV": -2.09, "reference_sites_in_r²SCAN": [{"neighbours": "2 Si at 1.61 to 1.62 Å", "Bader_charge_e": -1.62}]}, {"line": "Si 2p", "atom": "Si5", "which": "the Si whose bonds the defect changes most, or one of several such, which is on or near a site of its own, 2.6 Å from the nearest part of the defect", "neighbours_in_r²SCAN": "4 O at 1.60 to 1.66 Å and 1 Au at 2.55 Å", "Bader_charge_in_r²SCAN_e": 3.17, "against": "the line of Si in the perfect crystal", "shift_eV": {"r²SCAN": -3.46, "HSE06": -3.42, "PBEsol": -3.4}, "agreement_between_methods": "The three methods agree on the sign. They span 0.06 eV, or 2% of their mean size.", "parts_in_r²SCAN_eV": {"initial_state": -3.1, "screening": -0.36}, "alignment_and_images_included_in_r²SCAN_eV": -2.06, "reference_sites_in_r²SCAN": [{"neighbours": "4 O at 1.61 to 1.62 Å", "Bader_charge_e": 3.23}]}, {"line": "O 1s", "atom": "O6", "which": "of the O at and around the defect, the one with the largest initial-state shift, which is on or near a site of its own, 2.6 Å from the nearest part of the defect", "neighbours_in_r²SCAN": "1 Si at 1.54 Å", "Bader_charge_in_r²SCAN_e": -1.53, "against": "the line of O in the perfect crystal", "shift_eV": {"r²SCAN": -6.36, "HSE06": -6.41, "PBEsol": -6.18}, "agreement_between_methods": "The three methods agree on the sign. They span 0.23 eV, or 4% of their mean size.", "parts_in_r²SCAN_eV": {"initial_state": -5.64, "screening": -0.72}, "alignment_and_images_included_in_r²SCAN_eV": -2.06, "reference_sites_in_r²SCAN": [{"neighbours": "2 Si at 1.61 to 1.62 Å", "Bader_charge_e": -1.62}]}], "structure_in_r²SCAN": {"shape": "One Au lies 0.73 Å from a 4-fold site of Si, with 4 O at 2.04 to 2.63 Å and 1 Si at 2.55 Å.", "largest_force_eV_per_Å": 0.03, "triplet_above_the_closed_shell_at_this_structure_and_k_point_eV": 3.45, "nearest_and_most_shifted_atoms": {"columns": "atom, x, y and z (Å from the defect's middle), Bader charge (e), and initial-state shift (eV; O 1s and Si 2p) from its own site in the perfect crystal, or for one of the defect's own atoms from its reference", "rows": ["Au1 0.000 0.000 0.000 +0.41 –", "O2 -1.043 -1.251 -1.220 -1.36 -3.99", "O3 1.223 0.985 1.299 -1.40 -4.17", "O4 -1.333 2.088 0.038 -1.52 -5.27", "Si5 0.274 -2.138 -1.365 +3.17 -3.10", "O6 -1.477 -0.697 2.059 -1.53 -5.64", "Si7 1.922 -0.033 2.271 +3.19 -3.13", "O8 1.275 -2.760 -0.198 -1.62 -2.65", "O9 2.079 0.909 -2.169 -1.63 -2.14", "O10 1.313 -1.648 -2.569 -1.62 -2.47", "Si11 -2.128 2.238 -1.282 +3.17 -3.57", "O12 1.267 -1.443 2.768 -1.62 -2.51", "O13 -3.002 0.990 -1.911 -1.62 -2.51", "Si14 1.848 -0.288 -3.218 +3.23 -2.06", "Si15 -2.942 -0.286 2.295 +3.18 -3.76", "Si16 2.910 2.028 -1.392 +3.23 -1.88"]}, "primitive_cell_Å": ["4.9192 0.0000 0.0000", "-2.4596 4.2602 0.0000", "0.0000 0.0000 5.4160"], "supercell_matrix": [[-2, 1, 0], [-2, -3, 0], [2, 1, 2]], "nearest_image_Å": 13}, "run_times": ["r²SCAN relaxation in VASP, with core levels and a triplet's single point (144 atoms): 1,048 s on 16 vCPUs (AMD EPYC).", "r²SCAN relaxation of the perfect cell in VASP, with core levels and Bader charges (144 atoms): 271 s on 16 vCPUs (Intel Xeon).", "r²SCAN single point in VASP, and its Bader charges in critic2, 2 runs (144 atoms): 191 to 193 s each on 16 vCPUs (AMD EPYC, Intel Xeon).", "r²SCAN single points without a core hole and with each, in VASP, from a semilocal warm-up, 3 runs (144 atoms): 248 to 713 s each on 16 vCPUs (AMD EPYC, Intel Xeon).", "HSE06 single point without a core hole, in VASP, from a semilocal warm-up, 2 runs (144 atoms): 608 to 826 s each on 16 vCPUs (AMD EPYC).", "HSE06 single point with a core hole, in VASP, from a semilocal warm-up, 5 runs (144 atoms): 625 to 1,044 s each on 16 vCPUs (AMD EPYC).", "PBEsol single points without a core hole and with each, in VASP, from a semilocal warm-up, 3 runs (144 atoms): 152 to 215 s each on 16 vCPUs (AMD EPYC).", "PBEsol single point without a core hole, in VASP, from a semilocal warm-up (144 atoms): 74 s on 16 vCPUs (Intel Xeon)."]}